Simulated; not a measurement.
{"formula": "BaCe4S8", "space_group": "C2/m", "property": "orbital make-up of the electronic states", "method": {"name": "r²SCAN+rVV10, with Löwdin's projections of the states", "program": "our DFT code", "known_error": "In our tests on 61 crystals, our DFT code and VASP agreed within 0.05 eV on a centre and 1 point on a share nine times in ten, but another choice of orbitals often changes a share by 10 to 60% of itself, and typically moves a centre by 0.1 eV, or by 0.3 for an early metal's d and 0.7 for a metal's p."}, "notes": ["Our DFT code projects the states on free atoms' orbitals, made orthogonal by Löwdin's method, and our own script averages over energy, so counts and shares are approximate.", "A shell's centre is the mean energy of the middle 80% of its filled states, over all its element's atoms, and its marks are the means around their 10% and 90% points. Its count includes its share of the bonds, so a formally empty shell has one too.", "Energies are from the Fermi level, and states are counted down to −12 eV, or −17 for Ba 5p, Ce 5d and S 3p. A shell may have gaps between its marks, so its centre is a mean and needn't be a level. Weight in a distant band can pull a mark far out, and the centre too.", "Densities of states are of both spins, and are converged to about 5%, except beside narrow peaks and in dips. Those at the Fermi level are averaged over about 0.1 eV, so beside a steep edge they take in its tail.", "Most metals' empty p shells aren't projected on, so their neighbours' counts and shares take in part of that weight.", "The empty d shell of Ba is projected on for the shares, and not for the counts.", "The d shells of Ba and Ce are wide enough to take in part of the neighbours' states, so their weight in the filled states and at the Fermi level can be too high.", "These states are calculated without spin–orbit coupling, which would split Ba 5p and Ce 4f.", "The remaining notes are on the crystal's structure and ground state.", "r²SCAN leaves the 4f electron of trivalent Ce at the Fermi level, which can make an insulator a metal. A partly filled 4f shell has several states in r²SCAN, and a calculation can end in one that is up to 0.1 eV per atom above the lowest.", "r²SCAN+rVV10 can give a metal moments that are too large, or that the real one lacks, and can choose the wrong order."], "caution": "The crystal's structure or ground state is in some doubt; see the notes after the results.", "values": {"filled_shells": {"Ba 5p": {"electrons_per_atom": 6.0, "centre_eV": -13.12, "lower_mark_eV": -13.4, "upper_mark_eV": -11.8}, "Ce 5d": {"electrons_per_atom": 1.9, "centre_eV": null, "lower_mark_eV": null, "upper_mark_eV": -2.1}, "Ce 4f": {"electrons_per_atom": 1.1, "centre_eV": -0.93, "lower_mark_eV": -2.3, "upper_mark_eV": 0.0}, "S 3p": {"electrons_per_atom": 4.7, "centre_eV": -2.39, "lower_mark_eV": -3.4, "upper_mark_eV": -1.5}}, "states_at_the_fermi_level_per_eV_per_atom": 1.58, "mean_states_per_eV_per_atom_in_ranges_from_the_fermi_level": {"−1.5 to 0 eV": null, "−0.3 to 0 eV": 0.51, "0 to 0.3 eV": 0.51, "0 to 1.5 eV": 2.44}, "shares_at_the_fermi_level_percent": {"Ce 4f": 99}, "states_at_the_fermi_level_per_eV_per_atom_of_its_element": {"Ba 5d": 0.016, "Ce 5d": 0.011, "Ce 4f": 5.08, "S 3p": 0.011}}, "structure": {"cell": {"a": 14.277, "b": 8.279, "c": 10.03, "beta": 133.62}, "sites": [["Ba", "2a", 0, 0, 0], ["Ce", "4h", 0, 0.2545, 0.5], ["Ce", "4i", 0.2774, 0, 0.5532], ["S", "4i", 0.0072, 0, 0.3243], ["S", "4i", 0.4738, 0, 0.2895], ["S", "8j", 0.2365, 0.2269, 0.3048]], "relaxed_in": "r²SCAN+rVV10", "starting_structure": "a calculated one from the Alexandria database"}, "ground_state": {"method": "r²SCAN+rVV10", "program": "our DFT code", "energy_above_hull_meV_per_atom": 141, "magnetic_order": "antiferromagnetic", "kind_of_order_is_decided_in_this_method": false}, "notes_on_the_results": {"notes": ["Part of Ce 5d lies far down, among the s bands, which pull its lower mark down to −12.0 eV, and can pull its centre too, which comes out at −3.86 eV, so neither is given as a value.", "No mean is given from −1.5 to 0 eV, since so many states lie near the range's far end that the table's steps of 0.05 eV, with a slight error in the Fermi level, could change it by over a tenth.", "Within 1.5 eV of the Fermi level the density of states, per eV and atom and averaged over about 0.1 eV, is highest (8.36) at +1.15 eV. It stays above half of that from +1.02 to +1.33 eV. Unaveraged, it is under 0.002, as in a gap or a very light band, from about −1.28 to −0.13 eV.", "The remaining notes are on the crystal's structure and ground state.", "The magnetic order is undecided, since the lowest states are too close to rank with confidence."]}, "run_times": {"this_property": ["Our DFT code, r²SCAN+rVV10 single point with density of states, 2 runs (52 atoms, 75 k-points, 243-point k-mesh for the density of states, spin-polarised): 31 to 39 min each on 16 vCPUs (Intel Xeon).", "Of these, the runs added for the analysis of the shells (methods run: r²SCAN+rVV10) used 10 vCPU-hours.", "Of these, the runs added for the analysis of the Fermi level (methods run: r²SCAN+rVV10) used 8.2 vCPU-hours.", "A calculation may also rest on runs that weren't added for it."]}}